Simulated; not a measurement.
{"formula": "CaCl2·6H2O", "space_group": "P321", "property": "surface energy and band edges", "of": {"face": "(0 0 0 1)", "terminations": ["3 H, with 3 O at 0.10 Å beneath it as cut", "Cl, with 3 H at 1.27 Å beneath it as cut"]}, "method": {"name": "r²SCAN+rVV10 on a slab, with HSE06 for the band edges that are marked so", "program": "dft", "known_error": "In our tests on ten faces, ionisation energies were on average 0.4 eV off in HSE06 and 0.8 in r²SCAN, and up to 1.1 and 1.7 too low (MgO), and seven faces' affinities 0.3 and 0.4 eV off on average, and up to 0.9 and 1.2; the surface energy is untested."}, "notes": ["The band edges are the crystal's own, and leave out the face's states in the gap, which either side may hold.", "Layers, chains or molecules can stay where the learned potential left them, with forces under the limit, so the outer atoms' moves are unsure.", "The cut breaks 5.7 Ca–O (2.54 Å) bonds per nm², besides 5.7 H–Cl (2.24 Å) contacts, for the two new faces together.", "The slab's two sides differ, so its energy and stress are their means, and any pair of numbers is in the order of the terminations.", "The slab is bare and stoichiometric. A learned potential (PET-OMat) chose its cut and starting positions, from which r²SCAN+rVV10 relaxed it, with its middle held. A reconstruction may have been missed.", "The remaining notes are on the crystal's structure and ground state.", "The gap in r²SCAN+rVV10 is typically 20 to 30% too narrow, by our tests."], "structure": {"cell": {"a": 7.796, "c": 3.835}, "sites": [["Ca", "1a", 0, 0, 0], ["O", "3e", 0.3126, 0, 0], ["O", "3f", 0.7867, 0, 0.5], ["H", "6g", 0.0997, 0.4374, 0.8975], ["H", "6g", 0.1137, 0.7674, 0.4731], ["Cl", "2d", "1/3", "2/3", 0.5659]], "relaxed_in": "r²SCAN+rVV10", "starting_structure": "a measured one from the Crystallography Open Database", "slab": {"atoms": 105, "thickness_A": 19.2, "surface_cell": {"a": 7.8, "b": 7.8, "gamma": 120.0}}}, "values": {"mean_surface_energy_J_per_m2": 0.34, "ionisation_energy_eV": [7.65, 8.55], "electron_affinity_eV": [2.18, 3.08], "ionisation_energy_hse06_eV": [8.25, 9.17], "electron_affinity_hse06_eV": [1.8, 2.72], "filled_surface_states_above_valence_top_eV": 1.22, "mean_tensile_surface_stress_averaged_over_directions_N_per_m": 0.2, "outer_atoms_move_out_from_slab_middle_A": [{"H": -0.15}, {"Cl": -0.22}]}, "ground_state": {"method": "r²SCAN+rVV10", "program": "dft", "energy_above_hull_meV_per_atom": 0, "magnetic_order": "none"}, "run_times": {"this_property": ["The learned potential PET-OMat, first guess at the structure, which DFT may not use (21 atoms): 9 s on 4 vCPUs (AMD EPYC).", "The learned potential PET-OMat, screening and relaxations of candidate slabs, 3 runs (at most 128 atoms): from 2.7 min (1 face) to 13 min (12 faces) on 16 vCPUs, summing to 23 min.", "r²SCAN+rVV10 single point, 14 runs (cell with vacuum): from 9 s (63 atoms, 4 k-points) to 36 s (84 atoms, 9 k-points) on 16 vCPUs, summing to 4.8 min.", "r²SCAN+rVV10 single point, 4 runs: from 8 s (21 atoms, 63 k-points) to 15 s (21 atoms, 72 k-points) on 4 vCPUs (AMD EPYC), summing to 47 s.", "r²SCAN+rVV10 relaxation in a fixed cell, 8 runs (cell with vacuum): from 19 s (63 atoms, 15 k-points, 3 steps) to 92 s (84 atoms, 6 k-points, 12 steps) on 16 vCPUs (AMD EPYC), summing to 5.2 min.", "r²SCAN+rVV10 single point with band energies, 4 runs (cell with vacuum): from 24 s (105 atoms, 9 k-points, bands at 8 k-points) to 69 s (126 atoms, 9 k-points, bands at 20 k-points) on 16 vCPUs (AMD EPYC), summing to 3.3 min.", "r²SCAN+rVV10 single point with band energies (21 atoms, 36 k-points, bands at 1 k-point): 7 s on 4 vCPUs (AMD EPYC).", "HSE06 single point with band energies (21 atoms, 36 k-points, bands at 2 k-points): 16 s on 16 vCPUs (AMD EPYC).", "HSE06 single point, 4 runs (cell with vacuum): from 22 s (42 atoms, 8 k-points) to 55 s (84 atoms, 4 k-points) on 16 vCPUs (AMD EPYC), summing to 2.5 min.", "Together these used 11 vCPU-hours.", "These runs were for 4 cuts of its faces together."]}}